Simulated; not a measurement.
{"formula": "Ti2Pt2GaBi", "space_group": "I-42d", "property": "relaxed structure and formation energy", "method": {"name": "r²SCAN", "program": "dft", "known_error": "On alloys and other crystals with few anions or none in our tests, it missed measured formation enthalpies by 0.05 eV per atom and volumes by 1.5% on average. Its competing phases and elements may have used one too. Put on one zero, their energies agreed within 0.13 meV per atom in nine of ten, but about one magnetic run in fifty ended in another state."}, "notes": ["A learned potential took the relaxation's first steps, and DFT finished it. No distortion of lower symmetry was looked for, except any that an order of spins or orbitals brings, so the crystal may be unstable against one.", "The values with spin–orbit coupling rest on a further run, with no atom moved. All the others leave it out. In our tests on four compounds of Pb, formation energies lay 0.12 eV per atom below measured enthalpies on average without the coupling, and 0.03 below with it.", "The hull is built from a list of measured and predicted phases of these elements, in the same method. Most of those were relaxed by a learned potential and then loosely by DFT, which in a few left the potential's cell as it was.", "In our tests the cohesive energies of 22 transition metals missed by 0.4 eV per atom on average, and a compound carries its elements' errors in proportion.", "Without spin–orbit coupling, which lowers free atoms of Tl, Pb, Bi and Po, the cohesive energy is too high.", "Our list of phases has no other structure of this formula, so none was compared.", "In an intermetallic compound, boride, carbide or silicide of a transition metal, the gap in r²SCAN can be too wide as well as too narrow.", "With spin–orbit coupling a gap in r²SCAN is usually too narrow, so it needn't be nearer the real one than the gap without."], "structure": {"cell": {"a": 6.167, "c": 12.265}, "sites": [["Ti", "8c", 0, 0, 0.2428], ["Pt", "8d", 0.2298, 0.25, 0.125], ["Ga", "4a", 0, 0, 0], ["Bi", "4b", 0, 0, 0.5]], "relaxed_in": "r²SCAN", "before_relaxation": {"source": "a calculated one from the Open Quantum Materials Database", "space_group": "I-42d", "cell": {"a": 6.197, "c": 12.36}, "sites": [["Ti", "8c", 0, 0, 0.2426], ["Pt", "8d", 0.2289, 0.25, 0.125], ["Ga", "4a", 0, 0, 0], ["Bi", "4b", 0, 0, 0.5]]}}, "values": {"formation_energy_eV_per_atom": -0.791, "energy_above_hull_meV_per_atom": 0, "cohesive_energy_eV_per_atom": 5.1, "band_gap_eV": 0.9, "gap_is_direct": true, "least_direct_gap_eV": 0.9, "density_g_per_cm3": 10.89, "volume_Å3_per_atom": 19.44, "magnetic_order": "none", "formation_energy_with_spin_orbit_eV_per_atom": -0.761, "band_gap_with_spin_orbit_eV": 0.8, "least_direct_gap_with_spin_orbit_eV": 0.8, "dimensions_of_bonding": 3, "is_polar": false, "nearest_neighbours_Å": {"Ti–Pt": 2.54, "Pt–Ga": 2.6, "Pt–Bi": 2.74}, "neighbours": {"Ti": "4 Pt (2 at 2.54 and 2 at 2.79 Å), 3 Ga (1 at 2.98 and 2 at 3.08 Å) and 3 Bi (2 at 3.08 and 1 at 3.16 Å)", "Pt": "4 Ti (2 at 2.54 and 2 at 2.79 Å), 2 Ga at 2.60 Å and 2 Bi at 2.74 Å", "Ga": "4 Pt at 2.60 Å and 6 Ti (2 at 2.98 and 4 at 3.08 Å)", "Bi": "4 Pt at 2.74 Å and 6 Ti (4 at 3.08 and 2 at 3.16 Å)"}, "lowest_mixture_of_other_formulas": [{"formula": "TiPtGa", "space_group": "P-62c", "share_of_atoms": 0.5, "formation_energy_eV_per_atom": -0.909, "structure_is_by_analogy": true}, {"formula": "TiPt", "space_group": "P2_1/m", "share_of_atoms": 0.333, "formation_energy_eV_per_atom": -1.005, "structure_is_by_analogy": true}, {"formula": "Bi", "share_of_atoms": 0.167}], "energy_above_that_mixture_meV_per_atom": -1}, "notes_on_the_results": {"notes": ["The formation energy is relative to ω-Ti (lower in r²SCAN than its usual form), fcc Pt, α-Ga and rhombohedral Bi.", "No moments survive from a start with parallel spins.", "The band gap is direct, at Γ.", "Spin–orbit coupling changes the gap little, and narrows the direct gaps little on average, so the bands are taken not to be inverted by it."]}, "run_times": {"relaxation_and_ground_state": ["The learned potential PET-MAD, first guess at the structure, which DFT may not use (12 atoms): 13 s on 4 vCPUs (Intel Xeon).", "r²SCAN single point, 4 runs (12 atoms): from 13 s (75 k-points) to 26 s (6×6×6 k-mesh) on 4 vCPUs (AMD EPYC), summing to 80 s.", "r²SCAN relaxation (12 atoms, 75 k-points, 5 steps): 22 s on 4 vCPUs (AMD EPYC).", "r²SCAN single point with band energies, 2 runs (12 atoms, 5×5×5 k-mesh): 20 s (bands at 6 k-points) and 40 s (bands at 61 k-points) on 4 vCPUs (AMD EPYC).", "r²SCAN+SOC single point with band energies, 2 runs (12 atoms, 75 k-points): 16 s (bands at 8 k-points) and 33 s (with a search for the band edges over many further k-points) on 16 vCPUs (AMD EPYC).", "Together these used 25 vCPU-minutes."]}}